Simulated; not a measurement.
{"formula": "MgTiIn", "space_group": "Pmmn", "property": "Bader charges", "method": {"name": "r²SCAN, with Bader's analysis of the density", "program": "our DFT code", "known_error": "In our tests on over 100 crystals, our DFT code's and VASP's mean charges of an element differed by 0.01 e in the median, and by about 0.3 e at most, in perchlorates, where our DFT code's match a calculation with all the electrons."}, "notes": ["A Bader charge is not an oxidation state: in a salt it's usually smaller, and in an alloy it also counts how the atoms share the space.", "Our own script averages the atoms' charges, and gives any maximum of the density on a bond between two like atoms of a non-metal or metalloid to those atoms.", "Electrons between the atoms, as in an electride, count as an atom's unless the density has a maximum there."], "caution": "The crystal's structure or ground state is in some doubt; see the notes after the results.", "structure": {"origin_choice": 2, "cell": {"a": 3.3, "b": 3.783, "c": 9.723}, "sites": [["Mg", "2a", 0.25, 0.25, 0.0929], ["Ti", "2a", 0.25, 0.25, 0.4287], ["In", "2a", 0.25, 0.25, 0.7355]], "relaxed_in": "r²SCAN", "starting_structure": "a calculated one from the Alexandria database"}, "values": {"mean_charges_e": {"Mg": 1.17, "Ti": 0.56, "In": -1.74}, "mean_basin_volumes_Å3": {"Mg": 10.3, "Ti": 15.5, "In": 34.8}}, "ground_state": {"method": "r²SCAN", "program": "our DFT code", "energy_above_hull_meV_per_atom": 55, "magnetic_order": "antiferromagnetic"}, "notes_on_the_results": {"notes": ["The remaining notes are on the crystal's structure and ground state.", "Only some starts reach its moments, and DFT often gives such a metal moments that the real one lacks, so this one's may not be real.", "In its magnetic order, a distortion strains the crystal by up to 0.9%, which is averaged out in the structure that is given."]}, "run_times": {"this_property": ["Our DFT code, r²SCAN single point with Bader charges (12 atoms, 384 k-points, spin-polarised): 40 s on 16 vCPUs (AMD EPYC)."]}}